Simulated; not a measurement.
{"formula": "SrHgGa2Cl8", "space_group": "R-3", "property": "band gap", "method": {"name": "HSE06, without phonons or spin–orbit coupling, but for the values that name the coupling", "program": "dft", "known_error": "In our tests on 31 oxides and halides of Zn, Cd, Ga, In, Ge, Sn or Sb, HSE06's gap was nearly always narrower than the measured one, by 0.55 eV on average."}, "notes": ["The change that spin–orbit coupling makes to the gap is from HSE06 made self-consistent with it.", "Coordinates of k are in the reciprocal axes of the conventional cell."], "caution": "The crystal's structure or ground state is in some doubt; see the notes after the results.", "structure": {"cell": {"a": 6.529, "c": 27.624}, "sites": [["Sr", "3a", 0, 0, 0], ["Hg", "3b", 0, 0, 0.5], ["Ga", "6c", 0, 0, 0.2422], ["Cl", "6c", 0, 0, 0.1655], ["Cl", "18f", 0.0303, 0.3263, 0.2736]], "relaxed_in": "r²SCAN+rVV10", "starting_structure": "a calculated one from the Alexandria database"}, "values": {"band_gap_eV": 3.38, "gap_type": "indirect", "valence_top_at": "zone-boundary point k = (0.5, 0, 0.5)", "conduction_bottom_at": "Γ", "least_direct_gap_eV": 3.64, "least_direct_gap_at": "zone-boundary point k = (0, 0.5, 1)", "band_gap_with_spin_orbit_eV": 3.39, "least_direct_gap_with_spin_orbit_eV": 3.65}, "ground_state": {"method": "r²SCAN+rVV10", "program": "dft", "energy_above_hull_meV_per_atom": 70, "band_gap_eV": 2.89, "band_gap_with_spin_orbit_eV": 2.9, "magnetic_order": "none"}, "notes_on_the_results": {"notes": ["The remaining notes are on the crystal's structure and ground state.", "The crystal's relaxation moved far from the starting structure.", "The crystal's strongest bonds, judged by their lengths, formed layers before its relaxation, and now form a three-dimensional network."]}, "run_times": {"this_property": ["HSE06 single point with band energies, 2 runs (12 atoms, bands at 1 k-point): 15 s (16 k-points) and 16 s (32 k-points) on 16 vCPUs (Intel Xeon).", "HSE06+SOC single point with band energies (12 atoms, 16 k-points, bands at 1 k-point): 92 s on 16 vCPUs (Intel Xeon).", "Together these used 33 vCPU-minutes."]}}